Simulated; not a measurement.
{"formula": "LaFe4Sn6", "space_group": "I-42m", "property": "magnetocrystalline anisotropy and orbital moments", "method": {"name": "r²SCAN with spin–orbit coupling, in the projected form, by second variation, summed by tetrahedra, without the spins' canting", "program": "dft", "known_error": "On 20 ferromagnetic metals in our tests, given their measured structures and orders, it had the measured easy direction for 16 and the anisotropy constant within a factor of two for 10, but another order can reverse its sign. r²SCAN has no unique form for spins that can tilt. On 60 random magnets with small cells, in the DFT code but with smearing, older PAW data and coarser k-meshes, the spin–orbit part in its multicollinear form, which we trust less, differed from the projected form's by a median of 21%, and had the other sign for 6."}, "notes": ["These values belong to the calculated collinear order, which may well not be the real one, and another order would have others.", "The anisotropy is for 0 K, and includes the dipolar energy. We haven't tested the orbital moments against measurements.", "An element's sites are numbered as they come in the structure.", "The remaining notes are on the crystal's structure and ground state.", "r²SCAN puts the magnetic metals Cr, Fe and Co too low in energy beside many of their compounds, so one that has been made can seem unstable, most of all where that element is among its competing phases. r²SCAN puts grey tin, the reference for Sn, about 0.1 eV per atom too far below white tin, the metal (against the real difference in Mehl et al., arXiv:2010.07168). So a metal's formation energy can be about 0.1 eV too high for each Sn atom, as our fit to measured intermetallics also finds, with a wide scatter. That changes its energy above the hull only where elemental Sn is a competing phase.", "r²SCAN can give a metal moments that are too large, or that the real one lacks, and can choose the wrong order."], "values": {"anisotropy_constant_MJ_per_m3": -0.85, "anisotropy_energy_meV_per_magnetic_atom": -0.31, "easy_plane_at_right_angles_to": "c", "direction_is_clear_of_the_k_point_error": true, "field_that_turns_it_out_of_the_plane_T": 4.4, "spin_magnetisation_T": 0.49, "orbital_moments_μB": {"spins along c": {"La": -0.007, "Fe": 0.069, "Sn2": 0.003}, "spins along a": {"La": -0.003, "Fe": 0.079, "Sn2": 0.001}}}, "structure": {"cell": {"a": 7.01, "c": 9.464}, "sites": [["La", "2a", 0, 0, 0], ["Fe", "8i", 0.1465, 0.1465, 0.4336], ["Sn", "4c", 0, 0.5, 0], ["Sn", "8i", 0.1983, 0.1983, 0.7122]], "relaxed_in": "r²SCAN", "starting_structure": "a guess, made by putting other elements into another crystal's structure, and relaxing or resizing it with learned potentials"}, "ground_state": {"method": "r²SCAN", "program": "dft", "energy_above_hull_meV_per_atom": 137, "magnetic_order": "ferromagnetic"}, "notes_on_the_results": {"notes": ["Spin–orbit coupling is added to the collinear state by second variation. In r²SCAN the spin moments within atomic spheres are La −0.06, Fe 2.63, Sn2 −0.04 μB.", "The spins lie in the plane at right angles to c. Along c they cost 0.307 meV per magnetic atom more, so K = −0.85 MJ/m³, to within about 0.05 from the k-points and how they are summed.", "In meV per magnetic atom, the energy along a less that along c is made of −0.277 from spin–orbit coupling in second variation with smearing, −0.014 from removing the smearing and −0.016 from the dipolar fields between the atoms (without a sample's shape). Half the change in each element's spin–orbit energy is La −0.022, Fe −0.060, Sn −0.198. That splits what two elements cause together equally between them, and would add up to the first part if second order were exact.", "Orbital moments are means over a site's atoms, projected on orthogonalised (Löwdin) atomic orbitals, in second variation, and positive where parallel to the atom's spin.", "As a magnet it has no easy axis, and so no magnetic hardness.", "The dipolar part is summed over the spin density of the run without spin–orbit coupling. It leaves out each atom's field on itself, taking an atom to be all the points that lie nearest to it. With touching spheres as the atoms, it would be −0.015 meV per magnetic atom, in place of −0.016.", "In its projected form, r²SCAN sees the spin density only along the direction that is being tested, so a tilt of the spins away from that direction has no exchange field. Symmetry lets the spins cant when they lie along some of these directions. The projected form leaves out the energy of that canting, which can exceed the whole anisotropy, and reverse its sign.", "The finest k-mesh has 5,832 points. The directions' energies are summed on it by tetrahedra, which have no smearing but converge more slowly with the k-mesh. The density, the spin and orbital moments and the elements' shares have a Gaussian smearing of 0.1 eV. The PAW data and the cutoff, of 561 eV, are the defaults of the DFT code."]}, "run_times": {"this_property": ["r²SCAN single point (11 atoms, 6×6×6 k-mesh, spin-polarised): 51 s on 4 vCPUs (Intel Xeon).", "NumPy and SciPy, dipolar sum over the spin density: 10 s on 4 vCPUs (Intel Xeon).", "r²SCAN single point with force-theorem magnetic anisotropy, continued from the converged state, 2 runs (11 atoms, 6×6×6 k-mesh, spin-polarised): 6.2 min (12×12×12 k-mesh for the non-self-consistent bands) and 15 min (18×18×18 k-mesh for the non-self-consistent bands) on 4 vCPUs (Intel Xeon).", "Together these used 89 vCPU-minutes."]}}